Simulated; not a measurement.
{"formula": "Ti5RhSb2", "space_group": "I4/mcm", "property": "altermagnetism and spin splitting", "method": {"name": "r²SCAN", "program": "dft", "known_error": "Its classing of a given order agreed with a second analysis for all 137 antiferromagnets in our tests, so it is as sure as the calculated order and structure."}, "notes": ["The values leave out spin–orbit coupling."], "caution": "The crystal's structure or ground state is in some doubt; see the notes after the results.", "values": {"is_altermagnet": false, "largest_spin_moment_within_a_sphere_μB": 0.48}, "structure": {"cell": {"a": 10.449, "c": 5.241}, "sites": [["Ti", "4b", 0, 0.5, 0.25], ["Ti", "16k", 0.0731, 0.2104, 0], ["Rh", "4a", 0, 0, 0.25], ["Sb", "8h", 0.1632, 0.6632, 0]], "relaxed_in": "r²SCAN", "starting_structure": "a calculated one from the Materials Project"}, "ground_state": {"method": "r²SCAN", "program": "dft", "energy_above_hull_meV_per_atom": 46, "magnetic_order": "antiferromagnetic"}, "notes_on_the_results": {"notes": ["In the calculated order, spins are parallel out to 3.20 Å, and opposed in all of the Ti2–Ti2 pairs at 3.29 Å and in all at 3.31 Å. An element's sites are numbered as they come in the structure. The real crystal's pattern can be another.", "It isn't an altermagnet, since a translation takes one spin's atoms to the other's, which makes the two spins' bands the same at every k-point. None of the orders that were searched is one.", "The remaining notes are on the crystal's structure and ground state.", "DFT often gives a metal weak moments that the real one lacks, so this one's may not be real."]}}